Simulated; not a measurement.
{"formula": "NiGa2CrO6", "space_group": "C2/c", "property": "band gap", "method": {"name": "HSE06, without phonons or spin–orbit coupling", "program": "dft", "known_error": "In our tests on 44 magnetic insulators of 3d metals, HSE06 missed the measured gap, mostly an edge of absorption, by 0.7 eV on average, and was usually too wide."}, "notes": ["The least direct gap is taken within one spin.", "HSE06's band edges were sought on its k-mesh, at points where the ground state's bands lie at or near their edges, and where its own levels pointed to a narrower gap. So a place that symmetry doesn't fix is usually taken from those bands, and is only rough.", "HSE06 can hold up moments and open a false gap in a compound that is really a metal, as many with one d electron or a mixed valence are.", "Coordinates of k are in the reciprocal axes of the conventional cell.", "The remaining notes are on the crystal's structure and ground state.", "r²SCAN+U can choose the wrong magnetic order, or give one to a crystal that really has none."], "caution": "The crystal's structure or ground state is in some doubt; see the notes after the results.", "structure": {"cell": {"a": 9.421, "b": 8.807, "c": 5.117, "beta": 98.77}, "sites": [["Ni", "4e", 0, 0.0847, 0.25], ["Ga", "8f", 0.1889, 0.4047, 0.301], ["Cr", "4e", 0, 0.7371, 0.25], ["O", "8f", 0.1058, 0.2519, 0.088], ["O", "8f", 0.1135, 0.0968, 0.6286], ["O", "8f", 0.1306, 0.4139, 0.6313]], "relaxed_in": "r²SCAN+U (U = 2.4 eV on Ni and 1 eV on Cr)", "starting_structure": "a calculated one from the Alexandria database"}, "values": {"band_gap_eV": 1.34, "gap_type": "indirect", "valence_top_at": "zone-boundary point k = (1, 0, 0)", "conduction_bottom_at": "Γ", "least_direct_gap_eV": 1.38, "least_direct_gap_at": "near k = (0, 0.93, 0)", "sizes_of_the_largest_moments_within_atomic_spheres_μB": {"Cr": 1.78, "Ni": 1.69}}, "ground_state": {"method": "r²SCAN+U", "program": "dft", "energy_above_hull_meV_per_atom": 70, "band_gap_eV": 0.0, "magnetic_order": "ferromagnetic", "kind_of_order_is_decided_in_this_method": false}, "notes_on_the_results": {"notes": ["Both edges belong to the majority spin.", "The structure was relaxed as a metal's, since r²SCAN+U leaves it no gap.", "The remaining notes are on the crystal's structure and ground state.", "The magnetic order is undecided, since the lowest states are too close to rank with confidence.", "The gap depends on the order: in r²SCAN+U and on the same k-points, another state, with opposed spins and no net moment, has a gap of 0.20 eV.", "The crystal comes out as a metal with its U, which suits insulators: a U favours moments, and an order of charges or orbitals that would open a gap can be missed."]}, "run_times": {"this_property": ["HSE06 single point with band energies, 2 runs (20 atoms, 75 k-points, spin-polarised): 85 s (bands at 5 k-points) and 93 s (bands at 9 k-points) on 16 vCPUs (AMD EPYC)."]}}